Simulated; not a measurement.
{"formula": "Sc3PdS", "space_group": "Cmcm", "property": "electric field gradients and quadrupole couplings", "method": {"name": "r²SCAN", "program": "dft", "known_error": "In our tests on 74 crystals, 83 quadrupole couplings of various elements lay typically 10% from the measured ones, and within 25% four times in five, though small ones can be far off."}, "notes": ["The gradients are for atoms at rest. Vzz is the tensor's principal value of largest size. A coupling is the size of eQVzz/h, for the isotope's tabulated quadrupole moment Q (Stone, IAEA, INDC(NDS)-0833, 2021). A site's number counts its element's sites in the structure's order."], "caution": "Some of these results are doubtful; see the notes after them.", "values": {"sites": {"Sc1": {"Vzz_1e21_V_per_m2": -1.25, "asymmetry": 0.58, "Vzz_axis": "along c", "isotope": "45Sc", "quadrupole_coupling_size_MHz": 6.66, "highest_NQR_line_MHz": 1.38}, "Sc2": {"Vzz_1e21_V_per_m2": -1.31, "asymmetry": 0.82, "Vzz_axis": "at 51° to its shortest bond (to S)", "isotope": "45Sc", "quadrupole_coupling_size_MHz": 6.96, "highest_NQR_line_MHz": 1.38}, "Pd": {"Vzz_1e21_V_per_m2": null}, "S": {"Vzz_1e21_V_per_m2": -0.48, "asymmetry": 0.69, "isotope": "33S", "quadrupole_coupling_size_MHz": 0.799, "highest_NQR_line_MHz": 0.43}}}, "structure": {"cell": {"a": 3.535, "b": 11.79, "c": 9.572}, "sites": [["Sc", "4c", 0, 0.0729, 0.25], ["Sc", "8f", 0, 0.354, 0.0749], ["Pd", "4c", 0, 0.7469, 0.25], ["S", "4a", 0, 0, 0]], "relaxed_in": "r²SCAN", "starting_structure": "a calculated one from the Open Quantum Materials Database"}, "ground_state": {"method": "r²SCAN", "program": "dft", "energy_above_hull_meV_per_atom": 41, "magnetic_order": "none"}, "notes_on_the_results": {"notes": ["In 10²¹ V/m², Vzz comes out as −11.9 (asymmetry 0.87) at Pd. That isn't given as a value, since it's what is left of large parts that cancel, on which our codes have disagreed.", "At S, a coarser mesh of k-points may change the gradient by up to a quarter, or by 0.04 × 10²¹ V/m² where it is small.", "Where the asymmetry is near 1, Vzz's sign and axis say little."]}, "run_times": {"this_property": ["r²SCAN single point with electric field gradients, 2 runs (10 atoms): 12 s (960 k-points) and 28 s (2,304 k-points) on 16 vCPUs (AMD EPYC)."]}}